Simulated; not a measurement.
{"formula": "ScGaMoO6", "space_group": "P4_2nm", "property": "refractive index and optical absorption", "method": {"name": "r²SCAN by independent particles, moved to HSE06's gap, without excitons, local fields, phonons or spin–orbit coupling", "program": "dft", "known_error": "In our tests on 54 crystals with direct gaps over 1.2 eV, it missed the refractive index measured below the gap by 3% on average, while Abbe numbers were about a quarter too high, and absorption near the edge was often only half the measured."}, "notes": ["The onsets share the error of HSE06's gap. In our tests on 25 oxides of early transition metals to which it gave 2 to 4 eV, HSE06 missed the measured gap, mostly an edge of absorption, by 0.4 eV on average, and was usually too wide.", "The remaining notes are on the crystal's structure and ground state.", "The gap in r²SCAN is typically 20 to 30% too narrow, by our tests."], "values": {"refractive_index_at_long_wavelengths": 2.35, "electronic_permittivity": 5.51, "refractive_index_at_589_nm": 2.47, "refractive_index_at_589_nm_by_polarisation": {"across c": 2.45, "along c": 2.53}, "birefringence_at_long_wavelengths": 0.086, "birefringence_at_589_nm": 0.078, "abbe_number": 13, "onset_of_direct_absorption_at_1_per_μm_eV": 3.42, "onset_above_band_gap_eV": 0.55, "onset_of_direct_absorption_at_10_per_μm_eV": 3.71, "direct_absorption_at_589_nm_per_μm": 0, "efficiency_of_an_ideal_solar_cell_0.5_μm_thick_by_direct_absorption_percent": 1.6}, "structure": {"cell": {"a": 4.673, "c": 9.076}, "sites": [["Sc", "2a", 0, 0, 0], ["Ga", "2a", 0, 0, 0.3288], ["Mo", "2a", 0, 0, 0.6659], ["O", "4c", 0.1852, 0.1852, 0.4994], ["O", "4c", 0.1992, 0.1992, 0.8124], ["O", "4c", 0.2069, 0.2069, 0.1706]], "relaxed_in": "r²SCAN", "starting_structure": "a calculated one from the Alexandria database"}, "ground_state": {"method": "r²SCAN", "program": "dft", "energy_above_hull_meV_per_atom": 87, "magnetic_order": "none"}, "notes_on_the_results": {"notes": ["Every transition is moved up by 1.00 eV, which makes the least direct gap 2.88 eV, as in HSE06. That is also its band gap.", "The transition across r²SCAN's least direct gap, at Γ, is forbidden or nearly so: its Kane energy 2|p|²/m is under 0.01 eV. The first transition at that point whose mean Kane energy is 1 eV or more lies 1.71 eV higher.", "Direct absorption that is under 1 per μm, but can still matter in a thick piece, begins at the least direct gap of 2.88 eV.", "Some polarisation reaches 1 per μm at 3.39 eV, and at 3.62 eV all of them do, a spread of 0.23 eV. By axis, it is first reached at 3.39 eV across c and 3.62 eV along c.", "Up to 10 eV, the mean ε₂, smoothed by 0.1 eV, has peaks of 12 at 4.7 eV and 3.7 at 7.3 eV.", "Sunlight (AM1.5G) offers 2.6 mA/cm² above the band gap of 2.88 eV, of which a film 500 nm thick on a mirror, with no reflection at its front, absorbs 0.7. With only the radiative loss of a perfect absorber with that gap, a film's efficiency would be 1.6%."]}, "run_times": {"this_property": ["HSE06 single point with band energies (18 atoms, 75 k-points, bands at 6 k-points): 36 s on 16 vCPUs (AMD EPYC).", "r²SCAN single point with independent-particle optics (18 atoms, 100 k-points, 50-point k-mesh for the optics, 141 bands, k·p interpolation between the k-points): 57 s on 4 vCPUs (AMD EPYC).", "r²SCAN single point with independent-particle optics (18 atoms, 100 k-points, 1 k-point for the optics, 45 empty bands): 24 s on 4 vCPUs (AMD EPYC).", "Together these used 15 vCPU-minutes."]}}